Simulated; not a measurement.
{"film": "phosphosilicate glass with one P to eight Si", "gas": "H₂O", "bond": "P=O", "reaction": "P=O + H₂O → P(OH)–OH, an addition that leaves a single bond", "method": "Plane-wave PAW DFT in VASP 6.6.1, at Γ, in fixed periodic cells with one molecule and no spin. The learned potential PET-MAD, with D3(BJ), proposed paths from each bond's roomiest sides, chose the bonds that DFT repeats, and chose the optimiser's steps. r²SCAN+rVV10 converged every minimum and saddle on its own forces at 400 eV, and relaxed down both sides of each saddle. Vibrations, and the energies that an outcome or a doubt quotes, are also at those settings. The other energies are single points at those structures, at 600 eV and with harder PAW datasets for most non-metals, in r²SCAN+rVV10, r²SCAN, rev-vdW-DF2 and PBE0-D3(BJ), of which the last three may prefer other structures. The top and the products were also tried as a triplet and with opposed spins, in r²SCAN+rVV10.", "cells": "The film is modelled by 5 periodic cells, with no surface, which were chosen from 12 for a low energy and a wide gap. Each was built from chosen groups, with no dangling bond, by Wooten, Winer and Weaire's bond switching on our own rough springs, at a chosen 2.2 g/cm³, so its chemistry is assumed, and a deposited film has more defects. The learned potential PET-MAD-S 1.6 then relaxed each, with or without a brief anneal, and kept whichever of 50 or more local disturbances lowered it, and r²SCAN+rVV10 relaxed it to zero stress. This record uses 5 of them, with their atoms relaxed again in VASP.", "atoms_in_a_cell": {"Si": 32, "P": 4, "O": 74}, "check_against_measurements": "These reactions missed our check against the literature, which is thin, and covers only H₂O and H₂ at Si–O, Ge–O, Si–Si and Si–N. With zero-point energies, r²SCAN+rVV10's lowest energies of reaction were 0.5 to 1.6 eV under four measured enthalpies, in silica, a sodium silicate and amorphous silicon, with one sign right. That mean error of 1.1 eV, or 530% of their size, misses both our first mark of 35% and the looser 0.3 eV that replaced it. Looking afterwards, we found each measured value between our lowest and typical ones, so these quickly made cells' most strained bonds are probably weaker than those that such measurements see. Only two of three measured orders were right, as H₂ came out harder to free from silicon than from its nitride. Two barriers met their mark of 25% on average, which says little: H₂'s release from silicon was 36% too high, and SiO₂'s typical barrier for H₂O matched a value that a model only extrapolates from the growth of cracks.", "known_errors": "In 14 such reactions of small molecules, all four functionals put the top too low against CCSD(T), by 0.16 to 0.23 eV on average (12 to 18%). So their agreement doesn't bound the error, and a rate may be 10³ to 10⁴ times too high at 25 °C, though tunnelling would raise the true one. Their energies of reaction were 0.03 to 0.05 eV off (4 to 8%). At 26 bonds in films, none of them a sulphide or selenide, our second DFT code agreed in r²SCAN+rVV10 to about 0.01 eV (1 to 2%). So did a 2×2×2 mesh, but for In₂O₃ and silicon's Si–Si, where it was 0.05 to 0.08 eV higher (3 to 13%). The search can miss the molecule's lowest pose near a bond, which leaves a barrier too low. The rest is by the learned potential. In a cell twice as wide, tops moved by 0.05 eV on average (3%) and products by 0.08 eV (13%), mostly down. The choice of random bonds leaves a typical value unsure by about 0.2 eV (11% of a top, and 27% of an energy of reaction), and a lowest value depends on these cells' few most strained bonds. In eight cases of silicon's compounds with no metal, a search with twice the effort moved no lowest or median top or energy of reaction by over 0.07 eV (7% of their mean size).", "definitions": "The molecule H–Y splits across one of the film's bonds M–X, to give M–Y and X–H. Here M is P, X is O, and Y is the molecule's O. Energies over the free gas include the strain of making room in a cell of fixed volume, which a surface would spare, and which can outweigh the bonds' own energies in a dense film or for a large molecule. The molecule reacts alone, inside the film. A second molecule, a surface, a charge or a radical can lower the barrier greatly. Other reactions, as where H goes to an atom that isn't bonded to M, weren't searched, and may be easier or end lower. These products too may lie lower once they have moved further apart. The top is the path's highest saddle, and the barrier counts from the lowest minimum found before it, which is usually the intact molecule near the bond or bound to M. Its way through the film to that minimum isn't included, and may be the slower step. The potential also proposed other forms of the molecule and of the products near the path's two ends, and the ways between those and the path weren't followed. The energy of reaction is that of the products' lowest form found. Where the film relaxed lower once the gas was taken away, energies count from that. Rates are for one bond, by harmonic transition-state theory, with no tunnelling or back reaction. Only the molecule, M, X and X's own H vibrate, none more softly than 60 cm⁻¹. A prefactor goes with the barrier as given, and so holds the zero-point term. The rate at 1 bar is the rate once there times the chance that a molecule is there, in equilibrium with an ideal gas, and free energies have each gas at 1 bar. The film needn't last at these temperatures.", "search": "The cells have 20 such bonds. The potential searched 20 at random. At the random ones it found a saddle at 20. Those counts aren't DFT's. The additions with which this gas's paths at P–O begin were tried too. The run times include the searches at P–O, for this gas and for like ones, and count these tries among those from other gases' saddles. A bond's products may be those of another path there, with Y on another side of P.", "summary_eV": {"the lowest top over the free gas": {"r²SCAN+rVV10": 0.25, "r²SCAN": 0.47, "rev-vdW-DF2": 0.23, "PBE0-D3(BJ)": 0.37, "note": "M and X stay bonded. The path's own end is only 0.03 eV under its top, so the way on to the products' lowest form may pass higher."}, "the barrier at the bond with the lowest top": {"r²SCAN+rVV10": 0.75, "r²SCAN": 0.75, "rev-vdW-DF2": 0.61, "PBE0-D3(BJ)": 0.73, "note": "M and X stay bonded. The path's own end is only 0.03 eV under its top, so the way on to the products' lowest form may pass higher."}, "the lowest energy of reaction": {"r²SCAN+rVV10": -0.15, "r²SCAN": 0.09, "rev-vdW-DF2": -0.08, "PBE0-D3(BJ)": 0.0, "note": "M and X stay bonded."}, "a typical top over the free gas": {"r²SCAN+rVV10": 0.85, "r²SCAN": 1.07, "rev-vdW-DF2": 0.85, "PBE0-D3(BJ)": 1.0, "note": "It's over 3 bonds. M and X stay bonded at 3 of them."}, "a typical barrier": {"r²SCAN+rVV10": 1.35, "r²SCAN": 1.36, "rev-vdW-DF2": 1.22, "PBE0-D3(BJ)": 1.4, "note": "It's over 3 bonds. M and X stay bonded at 3 of them."}, "a typical energy of reaction": {"r²SCAN+rVV10": 0.13, "r²SCAN": 0.35, "rev-vdW-DF2": 0.17, "PBE0-D3(BJ)": 0.25, "note": "It's over 3 bonds. M and X stay bonded at 3 of them."}}, "methods_agree_on": {"the sign of the lowest energy of reaction": false, "the sign of a typical energy of reaction": true, "the order of the bonds' tops": true, "the order of their energies of reaction": true}, "bonds": [{"cell": 1, "atoms_M_and_X": [33, 107], "chosen_for": "low products", "outcome": "The path has one saddle. The products' lowest form is 0.25 eV under the path's own end. M and X stay bonded in the products.", "over_the_free_gas_and_the_bare_film_eV": {"before the top": {"r²SCAN+rVV10": -0.4, "r²SCAN": -0.17, "rev-vdW-DF2": -0.23, "PBE0-D3(BJ)": -0.24}, "top": {"r²SCAN+rVV10": 0.78, "r²SCAN": 1.02, "rev-vdW-DF2": 0.81, "PBE0-D3(BJ)": 0.98}, "products": {"r²SCAN+rVV10": -0.15, "r²SCAN": 0.09, "rev-vdW-DF2": -0.08, "PBE0-D3(BJ)": 0.0}}, "barrier_eV": {"r²SCAN+rVV10": 1.18, "r²SCAN": 1.19, "rev-vdW-DF2": 1.04, "PBE0-D3(BJ)": 1.22}, "r²SCAN+rVV10": {"zero-point_energies_to_add_eV": {"before the top": 0.12, "top": 0.01, "products": 0.13}, "top's_imaginary_wavenumber_with_the_rest_of_the_film_held_per_cm": 962, "bare_film": {"M's_neighbours_Å": "O 1.45, O 1.55, O 1.58, O 1.60", "X's_neighbours_Å": "P 1.45", "distances_Å": {"M–X": 1.45}, "Bader_charges": {"M": 3.76, "X": -1.44}, "gap_at_Γ_eV": {"r²SCAN+rVV10": 5.77, "PBE0-D3(BJ)": 7.79}}, "before the top": {"distances_Å": {"M–X": 1.45, "M–Y": 2.74, "Y–H": 0.97, "X–H": 2.19}, "Bader_charges": {"M": 3.76, "X": -1.45, "Y": -1.3, "H": 0.62}, "Y's_neighbours_Å": "H 0.97, H 0.99", "gap_at_Γ_eV": {"r²SCAN+rVV10": 5.67, "PBE0-D3(BJ)": 7.75}}, "top": {"distances_Å": {"M–X": 1.53, "M–Y": 2.08, "Y–H": 1.32, "X–H": 1.14}, "Bader_charges": {"M": 3.72, "X": -1.4, "Y": -1.32, "H": 0.64}, "gap_at_Γ_eV": {"r²SCAN+rVV10": 5.37, "PBE0-D3(BJ)": 7.39}}, "products": {"distances_Å": {"M–X": 1.57, "M–Y": 1.65, "Y–H": 3.27, "X–H": 0.98}, "Bader_charges": {"M": 3.77, "X": -1.4, "Y": -1.42, "H": 0.67}, "Y's_neighbours_Å": "H 0.97, P 1.65", "gap_at_Γ_eV": {"r²SCAN+rVV10": 5.48, "PBE0-D3(BJ)": 7.5}}, "atoms_about_M_at_the_top_Å": "P(M) 0.00 0.00 0.00; O(X) 0.87 0.62 -1.09; O 0.05 -1.50 0.37; O -1.38 0.65 0.40; O 0.83 0.57 1.28; H(H) 0.23 0.11 -1.89; O(Y) -0.90 -0.56 -1.79; H -0.97 -1.48 -2.11; P 1.00 -0.03 2.73; Si -1.03 -2.74 0.50; P -2.76 1.15 -0.23; O -2.45 1.52 -1.70; O 3.43 1.65 -0.26; Si -2.30 1.38 -3.31; O -0.81 1.68 -3.85; O 1.34 -1.77 -3.71; O -1.97 -2.46 -3.52; O -2.78 -0.05 -3.92", "rates": {"25 °C": {"log10_prefactor_per_s": 14.4, "log10_rate_once_there_per_s": -5.5, "log10_rate_at_1_bar_per_s": -8.3, "its_range_over_the_methods": [-12.3, -8.3], "free_energy_of_reaction_eV": 0.44}, "400 °C": {"log10_prefactor_per_s": 13.4, "log10_rate_once_there_per_s": 4.6, "log10_rate_at_1_bar_per_s": -1.1, "its_range_over_the_methods": [-2.9, -1.1], "free_energy_of_reaction_eV": 1.09}, "900 °C": {"log10_prefactor_per_s": 13.1, "log10_rate_once_there_per_s": 8.0, "log10_rate_at_1_bar_per_s": 1.5, "its_range_over_the_methods": [0.5, 1.5], "free_energy_of_reaction_eV": 1.91}}}}, {"cell": 1, "atoms_M_and_X": [34, 108], "chosen_for": "being typical", "outcome": "The path has one saddle. The barrier counts from another minimum of the molecule's, which lies 0.02 eV under the path's start. The molecule rests on another atom than M, and the barrier includes its move from there, where it may split more easily. M and X stay bonded in the products.", "over_the_free_gas_and_the_bare_film_eV": {"before the top": {"r²SCAN+rVV10": -0.51, "r²SCAN": -0.32, "rev-vdW-DF2": -0.37, "PBE0-D3(BJ)": -0.43}, "top": {"r²SCAN+rVV10": 0.87, "r²SCAN": 1.09, "rev-vdW-DF2": 0.92, "PBE0-D3(BJ)": 1.05}, "products": {"r²SCAN+rVV10": 0.12, "r²SCAN": 0.34, "rev-vdW-DF2": 0.21, "PBE0-D3(BJ)": 0.24}}, "barrier_eV": {"r²SCAN+rVV10": 1.39, "r²SCAN": 1.41, "rev-vdW-DF2": 1.29, "PBE0-D3(BJ)": 1.48}, "r²SCAN+rVV10": {"zero-point_energies_to_add_eV": {"before the top": 0.13, "top": 0.01, "products": 0.13}, "top's_imaginary_wavenumber_with_the_rest_of_the_film_held_per_cm": 731, "bare_film": {"M's_neighbours_Å": "O 1.45, O 1.55, O 1.57, O 1.58", "X's_neighbours_Å": "P 1.45", "distances_Å": {"M–X": 1.45}, "Bader_charges": {"M": 3.77, "X": -1.47}, "gap_at_Γ_eV": {"r²SCAN+rVV10": 5.77, "PBE0-D3(BJ)": 7.79}}, "before the top": {"distances_Å": {"M–X": 1.47, "M–Y": 3.65, "Y–H": 1.0, "X–H": 1.56}, "Bader_charges": {"M": 3.79, "X": -1.48, "Y": -1.34, "H": 0.69}, "Y's_neighbours_Å": "H 0.97, H 1.00, Si 1.99", "other_bonds_changed": {"made": {"Si–O(Y)": 1}}, "gap_at_Γ_eV": {"r²SCAN+rVV10": 5.77, "PBE0-D3(BJ)": 7.83}}, "top": {"distances_Å": {"M–X": 1.54, "M–Y": 2.17, "Y–H": 1.38, "X–H": 1.1}, "Bader_charges": {"M": 3.74, "X": -1.43, "Y": -1.28, "H": 0.65}, "gap_at_Γ_eV": {"r²SCAN+rVV10": 5.12, "PBE0-D3(BJ)": 7.13}}, "products": {"distances_Å": {"M–X": 1.61, "M–Y": 1.67, "Y–H": 3.19, "X–H": 0.97}, "Bader_charges": {"M": 3.77, "X": -1.38, "Y": -1.38, "H": 0.64}, "Y's_neighbours_Å": "H 0.97, P 1.67", "gap_at_Γ_eV": {"r²SCAN+rVV10": 6.0, "PBE0-D3(BJ)": 8.03}}, "atoms_about_M_at_the_top_Å": "P(M) 0.00 0.00 0.00; O(X) -0.02 -0.58 1.43; O -1.05 -0.43 -1.07; O 1.38 0.41 -0.61; O -0.62 1.44 0.27; H(H) 0.44 -1.52 1.10; O(Y) 0.84 -1.99 -0.13; H 0.23 -2.70 -0.37; Si -0.11 2.69 1.17; Si 2.95 -0.10 -0.61; O -1.47 -3.00 -1.48; O 3.29 -1.30 -1.61; Si 3.08 -2.89 -1.66; O 1.85 -3.23 -2.65; O 3.06 -3.51 -0.18", "rates": {"25 °C": {"log10_prefactor_per_s": 14.8, "log10_rate_once_there_per_s": -8.6, "log10_rate_at_1_bar_per_s": -9.8, "its_range_over_the_methods": [-13.6, -9.8], "free_energy_of_reaction_eV": 0.71}, "400 °C": {"log10_prefactor_per_s": 14.0, "log10_rate_once_there_per_s": 3.6, "log10_rate_at_1_bar_per_s": -1.7, "its_range_over_the_methods": [-3.4, -1.7], "free_energy_of_reaction_eV": 1.33}, "900 °C": {"log10_prefactor_per_s": 13.7, "log10_rate_once_there_per_s": 7.8, "log10_rate_at_1_bar_per_s": 1.2, "its_range_over_the_methods": [0.2, 1.2], "free_energy_of_reaction_eV": 2.12}}}}, {"cell": 4, "atoms_M_and_X": [33, 107], "chosen_for": "being typical", "outcome": "The path has one saddle. M and X stay bonded in the products.", "over_the_free_gas_and_the_bare_film_eV": {"before the top": {"r²SCAN+rVV10": -0.6, "r²SCAN": -0.39, "rev-vdW-DF2": -0.46, "PBE0-D3(BJ)": -0.49}, "top": {"r²SCAN+rVV10": 0.88, "r²SCAN": 1.09, "rev-vdW-DF2": 0.89, "PBE0-D3(BJ)": 1.01}, "products": {"r²SCAN+rVV10": 0.06, "r²SCAN": 0.27, "rev-vdW-DF2": 0.11, "PBE0-D3(BJ)": 0.13}}, "barrier_eV": {"r²SCAN+rVV10": 1.47, "r²SCAN": 1.48, "rev-vdW-DF2": 1.35, "PBE0-D3(BJ)": 1.5}, "r²SCAN+rVV10": {"zero-point_energies_to_add_eV": {"before the top": 0.08, "top": 0.0, "products": 0.15}, "top's_imaginary_wavenumber_with_the_rest_of_the_film_held_per_cm": 1086, "bare_film": {"M's_neighbours_Å": "O 1.45, O 1.55, O 1.58, O 1.58", "X's_neighbours_Å": "P 1.45", "distances_Å": {"M–X": 1.45}, "Bader_charges": {"M": 3.76, "X": -1.46}, "gap_at_Γ_eV": {"r²SCAN+rVV10": 5.48, "PBE0-D3(BJ)": 7.51}}, "before the top": {"distances_Å": {"M–X": 1.45, "M–Y": 3.2, "Y–H": 0.97, "X–H": 2.59}, "Bader_charges": {"M": 3.76, "X": -1.47, "Y": -1.26, "H": 0.64}, "Y's_neighbours_Å": "H 0.97, H 0.97", "gap_at_Γ_eV": {"r²SCAN+rVV10": 5.42, "PBE0-D3(BJ)": 7.53}}, "top": {"distances_Å": {"M–X": 1.53, "M–Y": 2.04, "Y–H": 1.31, "X–H": 1.16}, "Bader_charges": {"M": 3.72, "X": -1.42, "Y": -1.27, "H": 0.64}, "gap_at_Γ_eV": {"r²SCAN+rVV10": 5.05, "PBE0-D3(BJ)": 7.09}}, "products": {"distances_Å": {"M–X": 1.61, "M–Y": 1.63, "Y–H": 3.19, "X–H": 0.97}, "Bader_charges": {"M": 3.76, "X": -1.36, "Y": -1.4, "H": 0.63}, "Y's_neighbours_Å": "H 0.98, P 1.63", "gap_at_Γ_eV": {"r²SCAN+rVV10": 5.54, "PBE0-D3(BJ)": 7.58}}, "atoms_about_M_at_the_top_Å": "P(M) 0.00 0.00 0.00; O(X) -0.71 0.92 -1.00; O -0.84 -0.97 0.87; O 1.52 -0.39 -0.24; O 0.29 1.05 1.20; H(H) -0.85 0.00 -1.70; O(Y) -0.50 -1.25 -1.53; H 0.23 -1.54 -2.09; Si 1.45 2.13 1.51; Si 2.64 -0.12 -1.41; O 0.71 3.22 -2.09; O -2.62 0.38 -3.01", "rates": {"25 °C": {"log10_prefactor_per_s": 13.3, "log10_rate_once_there_per_s": -11.6, "log10_rate_at_1_bar_per_s": -11.6, "its_range_over_the_methods": [-13.2, -10.1], "free_energy_of_reaction_eV": 0.66}, "400 °C": {"log10_prefactor_per_s": 12.4, "log10_rate_once_there_per_s": 1.3, "log10_rate_at_1_bar_per_s": -1.6, "its_range_over_the_methods": [-3.2, -1.6], "free_energy_of_reaction_eV": 1.29}, "900 °C": {"log10_prefactor_per_s": 12.0, "log10_rate_once_there_per_s": 5.7, "log10_rate_at_1_bar_per_s": 1.3, "its_range_over_the_methods": [0.5, 1.3], "free_energy_of_reaction_eV": 2.09}}}}, {"cell": 4, "atoms_M_and_X": [34, 108], "chosen_for": "a low top", "outcome": "The path has 2 saddles. The molecule rests on another atom than M, and the barrier includes its move from there, where it may split more easily. With the rest of the film held, the reacting atoms have no unstable vibration at the top, so their softest stands in for it, and any rate is rougher. M and X stay bonded in the products.", "over_the_free_gas_and_the_bare_film_eV": {"before the top": {"r²SCAN+rVV10": -0.56, "r²SCAN": -0.36, "rev-vdW-DF2": -0.45, "PBE0-D3(BJ)": -0.5}, "top": {"r²SCAN+rVV10": 0.34, "r²SCAN": 0.56, "rev-vdW-DF2": 0.37, "PBE0-D3(BJ)": 0.43}, "products": {"r²SCAN+rVV10": -0.06, "r²SCAN": 0.17, "rev-vdW-DF2": 0.04, "PBE0-D3(BJ)": 0.02}}, "barrier_eV": {"r²SCAN+rVV10": 0.91, "r²SCAN": 0.92, "rev-vdW-DF2": 0.82, "PBE0-D3(BJ)": 0.93}, "r²SCAN+rVV10": {"zero-point_energies_to_add_eV": {"before the top": 0.13, "top": 0.12, "products": 0.14}, "each_step's_start,_saddle_and_end_over_the_path's_start,_at_the_search's_settings,_eV": [[0.0, 0.47, 0.32], [0.44, 0.93, 0.57]], "bare_film": {"M's_neighbours_Å": "O 1.45, O 1.55, O 1.55, O 1.59", "X's_neighbours_Å": "P 1.45", "distances_Å": {"M–X": 1.45}, "Bader_charges": {"M": 3.78, "X": -1.47}, "gap_at_Γ_eV": {"r²SCAN+rVV10": 5.48, "PBE0-D3(BJ)": 7.51}}, "before the top": {"distances_Å": {"M–X": 1.46, "M–Y": 3.18, "Y–H": 1.02, "X–H": 2.66}, "Bader_charges": {"M": 3.79, "X": -1.48, "Y": -1.35, "H": 0.69}, "Y's_neighbours_Å": "H 0.97, H 1.02, Si 1.93", "other_bonds_changed": {"made": {"Si–O(Y)": 1}}, "gap_at_Γ_eV": {"r²SCAN+rVV10": 5.54, "PBE0-D3(BJ)": 7.58}}, "top": {"distances_Å": {"M–X": 1.56, "M–Y": 2.16, "Y–H": 2.27, "X–H": 1.0}, "Bader_charges": {"M": 3.71, "X": -1.42, "Y": -1.37, "H": 0.69}, "other_bonds_changed": {"made": {"Si–O(Y)": 1}}, "gap_at_Γ_eV": {"r²SCAN+rVV10": 5.56, "PBE0-D3(BJ)": 7.62}}, "products": {"distances_Å": {"M–X": 1.67, "M–Y": 1.6, "Y–H": 2.45, "X–H": 0.97}, "Bader_charges": {"M": 3.78, "X": -1.39, "Y": -1.41, "H": 0.63}, "Y's_neighbours_Å": "H 0.99, P 1.60", "gap_at_Γ_eV": {"r²SCAN+rVV10": 5.39, "PBE0-D3(BJ)": 7.51}}, "atoms_about_M_at_the_top_Å": "P(M) 0.00 0.00 0.00; O 0.79 -0.03 -1.33; O -1.17 1.00 -0.25; O(X) 0.38 -1.36 0.67; O 0.78 0.93 1.02; H(H) 0.16 -2.13 0.08; O(Y) -1.77 -1.11 -0.55; H -1.64 -1.86 -1.16; Si -2.47 0.36 -1.21; O -1.70 -0.56 2.36; Si 0.66 1.27 2.60; O -0.07 -3.02 -1.31; O -2.38 -0.29 -2.70; O -0.32 -2.97 2.62; O -3.96 0.27 -0.52; P -0.27 -4.41 -1.75; O 1.59 -4.31 1.53", "rates": {"25 °C": {"log10_prefactor_per_s": 12.6, "log10_rate_once_there_per_s": -2.7, "log10_rate_at_1_bar_per_s": -3.3, "its_range_over_the_methods": [-6.9, -3.3], "free_energy_of_reaction_eV": 0.54}, "400 °C": {"log10_prefactor_per_s": 12.5, "log10_rate_once_there_per_s": 5.7, "log10_rate_at_1_bar_per_s": 0.8, "its_range_over_the_methods": [-0.9, 0.8], "free_energy_of_reaction_eV": 1.19}, "900 °C": {"log10_prefactor_per_s": 12.5, "log10_rate_once_there_per_s": 8.6, "log10_rate_at_1_bar_per_s": 2.3, "its_range_over_the_methods": [1.3, 2.3], "free_energy_of_reaction_eV": 2.03}}}, "doubts": ["Some of these results are doubtful; see the notes after them."], "notes_on_the_results": {"doubts": ["The path's stretches weren't all joined by saddles' own descents, so it may have a further hump."]}}, {"cell": 5, "atoms_M_and_X": [35, 109], "chosen_for": "being typical", "outcome": "The path has 2 saddles. With the rest of the film held, the reacting atoms have no unstable vibration at the top, so their softest stands in for it, and any rate is rougher. The products' lowest form is 0.07 eV under the path's own end. M and X stay bonded in the products.", "over_the_free_gas_and_the_bare_film_eV": {"before the top": {"r²SCAN+rVV10": -0.4, "r²SCAN": -0.18, "rev-vdW-DF2": -0.26, "PBE0-D3(BJ)": -0.27}, "top": {"r²SCAN+rVV10": 0.79, "r²SCAN": 1.02, "rev-vdW-DF2": 0.74, "PBE0-D3(BJ)": 0.93}, "products": {"r²SCAN+rVV10": 0.21, "r²SCAN": 0.45, "rev-vdW-DF2": 0.2, "PBE0-D3(BJ)": 0.37}}, "barrier_eV": {"r²SCAN+rVV10": 1.19, "r²SCAN": 1.2, "rev-vdW-DF2": 1.0, "PBE0-D3(BJ)": 1.21}, "r²SCAN+rVV10": {"zero-point_energies_to_add_eV": {"before the top": 0.13, "top": 0.06, "products": 0.13}, "each_step's_start,_saddle_and_end_over_the_path's_start,_at_the_search's_settings,_eV": [[0.0, 1.03, 1.01], [1.01, 1.18, 0.7]], "bare_film": {"M's_neighbours_Å": "O 1.46, O 1.55, O 1.57, O 1.58", "X's_neighbours_Å": "P 1.46", "distances_Å": {"M–X": 1.46}, "Bader_charges": {"M": 3.76, "X": -1.48}, "gap_at_Γ_eV": {"r²SCAN+rVV10": 5.32, "PBE0-D3(BJ)": 7.32}}, "before the top": {"distances_Å": {"M–X": 1.46, "M–Y": 3.7, "Y–H": 0.98, "X–H": 3.15}, "Bader_charges": {"M": 3.77, "X": -1.49, "Y": -1.32, "H": 0.68}, "Y's_neighbours_Å": "H 0.97, H 0.98", "gap_at_Γ_eV": {"r²SCAN+rVV10": 5.38, "PBE0-D3(BJ)": 7.46}}, "top": {"distances_Å": {"M–X": 1.54, "M–Y": 2.18, "Y–H": 2.32, "X–H": 1.06}, "Bader_charges": {"M": 3.71, "X": -1.46, "Y": -1.37, "H": 0.69}, "other_bonds_changed": {"made": {"Si–O(Y)": 1}}, "gap_at_Γ_eV": {"r²SCAN+rVV10": 5.59, "PBE0-D3(BJ)": 7.64}}, "products": {"distances_Å": {"M–X": 1.7, "M–Y": 1.6, "Y–H": 2.23, "X–H": 0.97}, "Bader_charges": {"M": 3.76, "X": -1.4, "Y": -1.44, "H": 0.64}, "Y's_neighbours_Å": "H 1.01, P 1.60", "gap_at_Γ_eV": {"r²SCAN+rVV10": 5.71, "PBE0-D3(BJ)": 7.72}}, "atoms_about_M_at_the_top_Å": "P(M) 0.00 0.00 0.00; O(X) 1.32 0.79 -0.14; O -0.65 -0.92 1.06; O -0.33 -0.48 -1.44; O -0.99 1.22 0.32; O(Y) 1.37 -1.64 0.45; H(H) 2.10 0.57 0.54; Si -0.04 -2.53 1.12; Si -0.87 2.01 1.76; H 1.92 -2.06 -0.22; Si 0.27 0.05 -2.89; O 0.55 1.61 2.51; O 2.81 0.68 1.72; O 0.07 -3.53 -0.20; P 2.10 1.72 2.49; O 0.63 -2.86 2.60; O 4.14 0.66 -1.27; O 2.38 3.16 1.95", "rates": {"25 °C": {"log10_prefactor_per_s": 13.6, "log10_rate_once_there_per_s": -6.5, "log10_rate_at_1_bar_per_s": -9.5, "its_range_over_the_methods": [-13.4, -8.7], "free_energy_of_reaction_eV": 0.8}, "400 °C": {"log10_prefactor_per_s": 12.9, "log10_rate_once_there_per_s": 4.0, "log10_rate_at_1_bar_per_s": -2.0, "its_range_over_the_methods": [-3.7, -1.6], "free_energy_of_reaction_eV": 1.45}, "900 °C": {"log10_prefactor_per_s": 12.7, "log10_rate_once_there_per_s": 7.5, "log10_rate_at_1_bar_per_s": 0.8, "its_range_over_the_methods": [-0.2, 1.0], "free_energy_of_reaction_eV": 2.3}}}}, {"cell": 5, "atoms_M_and_X": [36, 110], "chosen_for": "a low top", "outcome": "The path has one saddle. The barrier counts from another minimum of the molecule's, which lies 0.37 eV under the path's start. With the rest of the film held, the reacting atoms have no unstable vibration at the top, so their softest stands in for it, and any rate is rougher. The products' lowest form is 0.23 eV under the path's own end. M and X stay bonded in the products.", "over_the_free_gas_and_the_bare_film_eV": {"before the top": {"r²SCAN+rVV10": -0.5, "r²SCAN": -0.28, "rev-vdW-DF2": -0.38, "PBE0-D3(BJ)": -0.36}, "top": {"r²SCAN+rVV10": 0.25, "r²SCAN": 0.47, "rev-vdW-DF2": 0.23, "PBE0-D3(BJ)": 0.37}, "products": {"r²SCAN+rVV10": -0.03, "r²SCAN": 0.18, "rev-vdW-DF2": 0.06, "PBE0-D3(BJ)": 0.09}}, "barrier_eV": {"r²SCAN+rVV10": 0.75, "r²SCAN": 0.75, "rev-vdW-DF2": 0.61, "PBE0-D3(BJ)": 0.73}, "r²SCAN+rVV10": {"zero-point_energies_to_add_eV": {"before the top": 0.09, "top": 0.12, "products": 0.13}, "bare_film": {"M's_neighbours_Å": "O 1.45, O 1.56, O 1.57, O 1.58", "X's_neighbours_Å": "P 1.45", "distances_Å": {"M–X": 1.45}, "Bader_charges": {"M": 3.77, "X": -1.46}, "gap_at_Γ_eV": {"r²SCAN+rVV10": 5.32, "PBE0-D3(BJ)": 7.32}}, "before the top": {"distances_Å": {"M–X": 1.46, "M–Y": 3.35, "Y–H": 0.98, "X–H": 2.1}, "Bader_charges": {"M": 3.78, "X": -1.47, "Y": -1.25, "H": 0.64}, "Y's_neighbours_Å": "H 0.97, H 0.98", "gap_at_Γ_eV": {"r²SCAN+rVV10": 5.61, "PBE0-D3(BJ)": 7.6}}, "top": {"distances_Å": {"M–X": 1.57, "M–Y": 2.07, "Y–H": 2.08, "X–H": 0.98}, "Bader_charges": {"M": 3.74, "X": -1.41, "Y": -1.37, "H": 0.69}, "other_bonds_changed": {"made": {"Si–O(Y)": 1}}, "gap_at_Γ_eV": {"r²SCAN+rVV10": 5.66, "PBE0-D3(BJ)": 7.68}}, "products": {"distances_Å": {"M–X": 1.67, "M–Y": 1.64, "Y–H": 2.21, "X–H": 0.97}, "Bader_charges": {"M": 3.75, "X": -1.37, "Y": -1.41, "H": 0.62}, "Y's_neighbours_Å": "H 0.98, P 1.64", "gap_at_Γ_eV": {"r²SCAN+rVV10": 5.5, "PBE0-D3(BJ)": 7.59}}, "atoms_about_M_at_the_top_Å": "P(M) 0.00 0.00 0.00; O 0.43 0.40 1.44; O 0.14 1.22 -0.95; O(X) 0.16 -1.55 -0.12; O -1.60 -0.04 0.13; O(Y) 1.99 0.01 -0.56; H(H) 1.08 -1.83 -0.29; H 2.68 0.07 0.12; Si 1.79 1.61 -1.44; O -0.51 -0.93 -2.69; O 2.21 1.05 -2.91; O 3.09 2.16 -0.55; O -1.27 -3.22 -1.86; O 2.95 -2.77 0.16; O 4.69 -0.72 0.15", "rates": {"25 °C": {"log10_prefactor_per_s": 11.4, "log10_rate_once_there_per_s": -1.2, "log10_rate_at_1_bar_per_s": -1.6, "its_range_over_the_methods": [-5.2, -1.1], "free_energy_of_reaction_eV": 0.55}, "400 °C": {"log10_prefactor_per_s": 11.4, "log10_rate_once_there_per_s": 5.8, "log10_rate_at_1_bar_per_s": 1.7, "its_range_over_the_methods": [0.0, 1.8], "free_energy_of_reaction_eV": 1.19}, "900 °C": {"log10_prefactor_per_s": 11.3, "log10_rate_once_there_per_s": 8.1, "log10_rate_at_1_bar_per_s": 2.9, "its_range_over_the_methods": [1.9, 3.0], "free_energy_of_reaction_eV": 2.0}}}, "doubts": ["Some of these results are doubtful; see the notes after them."], "notes_on_the_results": {"doubts": ["The path's own end is only 0.03 eV under its top, so the way on to the products' lowest form may pass higher."]}}], "run_times": ["r²SCAN+rVV10 relaxation of the film alone, in VASP, 5 runs (110 atoms): 235 to 318 s each on 16 vCPUs (AMD EPYC, Intel Xeon).", "a search for the reaction's paths with the learned potential PET-MAD and D3(BJ), 17 runs (112 to 113 atoms): 696 to 10,779 s each on 8 vCPUs (AMD EPYC, Intel Xeon).", "a search for the reaction's paths with the learned potential PET-MAD and D3(BJ), 3 runs (113 atoms): 3,620 to 5,134 s each on 32 vCPUs (AMD EPYC).", "a search from other gases' saddles with the learned potential PET-MAD and D3(BJ), 10 runs (113 atoms): 554 to 3,486 s each on 8 vCPUs (AMD EPYC, Intel Xeon).", "a search for the ways between a path's saddles with the learned potential PET-MAD and D3(BJ), 2 runs (113 atoms): 58 to 247 s each on 8 vCPUs (Intel Xeon).", "r²SCAN+rVV10 search for the saddle and its two sides, in VASP, with the learned potential PET-MAD choosing the steps, 6 runs (113 atoms): 1,396 to 3,802 s each on 16 vCPUs (AMD EPYC, Intel Xeon).", "r²SCAN+rVV10 relaxation of the products, in VASP, with the learned potential PET-MAD choosing the steps, 6 runs (113 atoms): 230 to 404 s each on 16 vCPUs (AMD EPYC, Intel Xeon).", "single points in r²SCAN+rVV10, then rev-vdW-DF2, then r²SCAN, then PBE0-D3(BJ), in VASP, 22 runs (3 to 113 atoms): 158 to 1,716 s each on 16 vCPUs (AMD EPYC, Intel Xeon).", "r²SCAN+rVV10 vibrations of the reacting atoms, by finite differences, in VASP, 24 runs (110 to 113 atoms): 506 to 2,236 s each on 16 vCPUs (AMD EPYC, Intel Xeon).", "r²SCAN+rVV10 single points with no spin, opposed spins and as a triplet, in VASP, 12 runs (113 atoms): 734 to 3,110 s each on 16 vCPUs (AMD EPYC, Intel Xeon).", "r²SCAN+rVV10 relaxation of the film once the gas is taken out, in VASP, with the learned potential PET-MAD choosing the steps, 6 runs (110 atoms): 328 to 691 s each on 16 vCPUs (AMD EPYC, Intel Xeon).", "r²SCAN+rVV10 relaxation and vibrations of the free gas, in VASP (3 atoms): 507 s on 16 vCPUs (Intel Xeon)."]}